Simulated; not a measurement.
{"formula": "Ni4ZnSi", "space_group": "C2/m", "property": "plasma frequency and Fermi velocity", "method": {"name": "r²SCAN", "program": "The DFT code and BoltzTraP2 26.3.1", "known_error": "In our tests on 28 metals, its plasma frequencies missed the measured ones by 13% in the median and were mostly too high, most of all in the magnets Fe and FeSn, at 1.7 and 2.6 times the measured."}, "notes": ["BoltzTraP2 interpolated the bands from 826 irreducible k-points. The sums over the Fermi surface are at 300 K, without spin–orbit coupling. The plasma frequency is Drude's, unscreened. All electrons are taken to have one mean free path λ, which isn't calculated. Correlations that make electrons heavier are left out."], "structure": {"cell": {"a": 8.595, "b": 2.589, "c": 6.357, "beta": 112.21}, "sites": [["Ni", "4i", 0.3294, 0, 0.1848], ["Ni", "4i", 0.3491, 0, 0.654], ["Zn", "2a", 0, 0, 0], ["Si", "2c", 0, 0, 0.5]], "relaxed_in": "r²SCAN", "starting_structure": "a calculated one from the Alexandria database"}, "values": {"plasma_frequency_eV": 5.27, "rms_fermi_velocity_1e5_m_per_s": 4.69, "resistivity_times_mean_free_path_1e-16_ohm_m2": 8.73, "lowest_plasma_frequency_eV": 5.02, "highest_plasma_frequency_eV": 5.44, "resistivity_times_mean_free_path_along_best_axis_1e-16_ohm_m2": 8.23, "resistivity_times_mean_free_path_along_worst_axis_1e-16_ohm_m2": 9.87}, "ground_state": {"method": "r²SCAN", "program": "dft", "energy_above_hull_meV_per_atom": 92, "magnetic_order": "none"}, "notes_on_the_results": {"notes": ["The plasma frequency is 5.44 eV at 4° from a, 5.33 along b and 5.02 at 4° from the normal to the ab plane, with a root mean square of 5.27. On their own k-mesh, these sums have 0.53 states per eV and atom at the Fermi level.", "The resistivity times λ is 8.23 × 10⁻¹⁶ Ω m² at 7° from a, 8.28 along b and 9.87 at 7° from the normal to the ab plane, with a harmonic mean of 8.73."]}, "run_times": {"this_property": ["r²SCAN single point with band energies, 2 runs (6 atoms, 735 k-points): 23 s (bands at 320 k-points) and 28 s (bands at 314 k-points) on 4 vCPUs.", "r²SCAN single point with band energies (6 atoms, 735 k-points, bands at 826 k-points): 7 s on 16 vCPUs (AMD EPYC).", "BoltzTraP2, band interpolation and Boltzmann transport, 2 runs (6 atoms): 9 s (6 bands, 826 irreducible k-points) and 10 s (7 bands, 314 irreducible k-points) on 4 vCPUs (AMD EPYC).", "Together these used 6.5 vCPU-minutes."]}}